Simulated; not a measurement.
{"material": "amorphous Sr₀.₇P₀.₃O₀.₈₈N₀.₃₈ on GaN", "family": "amorphous insulators on GaN and silicon carbide", "design": {"channel": "GaN", "host": "Sr", "guest": "P", "share": 0.3, "nitrogen": 0.3}, "what": "one periodic stack of amorphous Sr₀.₇P₀.₃O₀.₈₈N₀.₃₈ and GaN(0001), with two interfaces", "formula": "Ga120Sr35H18N141O50P15", "method": "Quenched from the melt with the learned potential PET-MAD, and partly relaxed in r²SCAN with the channel's inner planes held. The barriers use this stack's line-up, HSE06 edges for the channel, and dielectric-dependent PBE0 edges for the vibrating glass. The channel is two mirrored halves, whose backs are capped with hydrogen and face each other across a gap.", "check_against_measurements": {"summary": "Barriers for holes were compared with 18 photoemission values from three groups, mostly of simple oxides on GaN. A change of insulator within one group's values was 0.63 eV off, against 1.03 eV for predicting no change, but among the metal oxides alone it was hardly better than predicting no change. Barriers for electrons failed the same check (1.6 eV off, no better than no change), and oxynitrides, the interface's own dipole and the other properties are unchecked.", "properties": {"barrier for holes": {"bar": "missed, with an error in a change of 0.63 eV, where 0.5 was allowed and predicting no change gives 1.03", "least_change_taken_as_resolved": "0.65 eV"}}, "failed": {"barrier for electrons": "an error in a change of 1.63 eV, against a bar of 0.50 and 1.60 for predicting no change"}}, "known_limit": "Against 12 measured cases on GaN and SiC, ten of this method's conduction edges were within about 0.8 eV, as often high as low. MgO's was about 3 eV too low, and that of an oxide of Al and Ti 1.5 eV too high. So a change in the barrier for electrons between insulators was no better than predicting none.", "caveats": ["By our own rule, a cell is partly crystallised if its cations' strongest Bragg peak is over half a perfect crystal's. Glassy ones have 0.15 to 0.4 of it, and some lie between.", "The hybrid's gaps of these glasses can miss those of real films by about 2 eV either way. Silica's is 9.9 eV against a measured 8.9 (Afanas'ev and Stesmans, 2000), and MgO's barriers on GaN are 2.3 eV for holes and 0.1 for electrons, against a measured 1.2 and 2.8 (Supardan and colleagues, 2019)."], "quench_ps": 14.1, "partly_crystallised": false, "strongest_bragg_peak_of_the_cations": 0.212, "barriers_ev": {"electrons": 1.213, "holes": 0.063}, "r2scan_gap_at_one_k_point_ev": 1.471, "largest_force_left_ev_angstrom": 0.171, "structure_from_learned_potential": {"lattice_angstrom": [[9.567, 5.524, 0.0], [-9.567, 5.524, 0.0], [0.0, 0.0, 50.007]], "sites_fractional": [["Ga", 0.0028, 0.509, 0.5601], ["Ga", 0.1687, 0.8365, 0.558], ["Ga", 0.0001, 0.0012, 0.5594], ["Ga", 0.1723, 0.3361, 0.5596], ["Ga", 0.3316, 0.6708, 0.5596], ["Ga", 0.3394, 0.1731, 0.565], ["Ga", 0.5235, 0.5031, 0.5599], ["Ga", 0.6615, 0.8316, 0.5653], ["Ga", 0.5063, 0.0088, 0.564], ["Ga", 0.6689, 0.355, 0.5608], ["Ga", 0.8162, 0.6495, 0.561], ["Ga", 0.8409, 0.1726, 0.562], ["N", 0.1694, 0.6709, 0.5457], ["N", 0.338, 0.0072, 0.5495], ["N", 0.1707, 0.1674, 0.5484], ["N", 0.3444, 0.5045, 0.5508], ["N", 0.5014, 0.8389, 0.5496], ["N", 0.4944, 0.3278, 0.5463], ["N", 0.6697, 0.6787, 0.5468], ["N", 0.8299, 0.0003, 0.5497], ["N", 0.675, 0.1805, 0.5509], ["N", 0.8384, 0.5023, 0.5455], ["N", 0.9926, 0.8281, 0.5499], ["N", 0.0058, 0.3396, 0.5487], ["Ga", 0.1667, 0.6667, 0.5079], ["Ga", 0.3357, 0.0028, 0.51], ["Ga", 0.1688, 0.1668, 0.5093], ["Ga", 0.3357, 0.5009, 0.5097], ["Ga", 0.5013, 0.835, 0.5102], ["Ga", 0.4986, 0.3316, 0.5084], ["Ga", 0.6673, 0.6692, 0.5087], ["Ga", 0.8314, 0.9991, 0.5099], ["Ga", 0.6678, 0.1691, 0.5104], ["Ga", 0.8338, 0.5, 0.5079], ["Ga", 0.998, 0.8316, 0.5095], ["Ga", 0.0, 0.3341, 0.5093], ["N", 0.0, 0.5, 0.4963], ["N", 0.1667, 0.8333, 0.4963], ["N", 0.0, 0.0, 0.4963], ["N", 0.1667, 0.3333, 0.4963], ["N", 0.3333, 0.6667, 0.4963], ["N", 0.3333, 0.1667, 0.4963], ["N", 0.5, 0.5, 0.4963], ["N", 0.6667, 0.8333, 0.4963], ["N", 0.5, 0.0, 0.4963], ["N", 0.6667, 0.3333, 0.4963], ["N", 0.8333, 0.6667, 0.4963], ["N", 0.8333, 0.1667, 0.4963], ["Ga", 0.0, 0.5, 0.4572], ["Ga", 0.1667, 0.8333, 0.4572], ["Ga", 0.0, 0.0, 0.4572], ["Ga", 0.1667, 0.3333, 0.4572], ["Ga", 0.3333, 0.6667, 0.4572], ["Ga", 0.3333, 0.1667, 0.4572], ["Ga", 0.5, 0.5, 0.4572], ["Ga", 0.6667, 0.8333, 0.4572], ["Ga", 0.5, 0.0, 0.4572], ["Ga", 0.6667, 0.3333, 0.4572], ["Ga", 0.8333, 0.6667, 0.4572], ["Ga", 0.8333, 0.1667, 0.4572], ["N", 0.1667, 0.6667, 0.4444], ["N", 0.3333, 1.0, 0.4444], ["N", 0.1667, 0.1667, 0.4444], ["N", 0.3333, 0.5, 0.4444], ["N", 0.5, 0.8333, 0.4444], ["N", 0.5, 0.3333, 0.4444], ["N", 0.6667, 0.6667, 0.4444], ["N", 0.8333, 1.0, 0.4444], ["N", 0.6667, 0.1667, 0.4444], ["N", 0.8333, 0.5, 0.4444], ["N", 0.0, 0.8333, 0.4444], ["N", 1.0, 0.3333, 0.4444], ["Ga", 0.1667, 0.6667, 0.4053], ["Ga", 0.3333, 1.0, 0.4053], ["Ga", 0.1667, 0.1667, 0.4053], ["Ga", 0.3333, 0.5, 0.4053], ["Ga", 0.5, 0.8333, 0.4053], ["Ga", 0.5, 0.3333, 0.4053], ["Ga", 0.6667, 0.6667, 0.4053], ["Ga", 0.8333, 1.0, 0.4053], ["Ga", 0.6667, 0.1667, 0.4053], ["Ga", 0.8333, 0.5, 0.4053], ["Ga", 0.0, 0.8333, 0.4053], ["Ga", 1.0, 0.3333, 0.4053], ["N", 0.0, 0.5, 0.3925], ["N", 0.1667, 0.8333, 0.3925], ["N", 0.0, 0.0, 0.3925], ["N", 0.1667, 0.3333, 0.3925], ["N", 0.3333, 0.6667, 0.3925], ["N", 0.3333, 0.1667, 0.3925], ["N", 0.5, 0.5, 0.3925], ["N", 0.6667, 0.8333, 0.3925], ["N", 0.5, 0.0, 0.3925], ["N", 0.6667, 0.3333, 0.3925], ["N", 0.8333, 0.6667, 0.3925], ["N", 0.8333, 0.1667, 0.3925], ["Ga", 0.0, 0.5, 0.3533], ["Ga", 0.1667, 0.8333, 0.3533], ["Ga", 0.0, 0.0, 0.3533], ["Ga", 0.1667, 0.3333, 0.3533], ["Ga", 0.3333, 0.6667, 0.3533], ["Ga", 0.3333, 0.1667, 0.3533], ["Ga", 0.5, 0.5, 0.3533], ["Ga", 0.6667, 0.8333, 0.3533], ["Ga", 0.5, 0.0, 0.3533], ["Ga", 0.6667, 0.3333, 0.3533], ["Ga", 0.8333, 0.6667, 0.3533], ["Ga", 0.8333, 0.1667, 0.3533], ["N", 0.1667, 0.6667, 0.3405], ["N", 0.3333, 1.0, 0.3405], ["N", 0.1667, 0.1667, 0.3405], ["N", 0.3333, 0.5, 0.3405], ["N", 0.5, 0.8333, 0.3405], ["N", 0.5, 0.3333, 0.3405], ["N", 0.6667, 0.6667, 0.3405], ["N", 0.8333, 1.0, 0.3405], ["N", 0.6667, 0.1667, 0.3405], ["N", 0.8333, 0.5, 0.3405], ["N", 0.0, 0.8333, 0.3405], ["N", 1.0, 0.3333, 0.3405], ["H", 0.3333, 1.0, 0.3201], ["H", 0.1667, 0.1667, 0.3201], ["H", 0.3333, 0.5, 0.3201], ["H", 0.5, 0.8333, 0.3201], ["H", 0.6667, 0.6667, 0.3201], ["H", 0.6667, 0.1667, 0.3201], ["H", 0.8333, 0.5, 0.3201], ["H", 0.0, 0.8333, 0.3201], ["H", 1.0, 0.3333, 0.3201], ["Ga", 0.0038, 0.499, 0.0017], ["Ga", 0.1652, 0.833, 0.9978], ["Ga", 0.0024, 0.9953, 0.0021], ["Ga", 0.1719, 0.3305, 0.9997], ["Ga", 0.3393, 0.6701, 0.0012], ["Ga", 0.3356, 0.1636, 0.0002], ["Ga", 0.5007, 0.4951, 0.999], ["Ga", 0.6621, 0.832, 0.9998], ["Ga", 0.4987, 0.9973, 0.9988], ["Ga", 0.6749, 0.3287, 0.0017], ["Ga", 0.8345, 0.6688, 0.9976], ["Ga", 0.8366, 0.1625, 0.0026], ["N", 0.169, 0.6668, 0.012], ["N", 0.3321, 0.9964, 0.0127], ["N", 0.1672, 0.1648, 0.0134], ["N", 0.3358, 0.499, 0.0121], ["N", 0.5015, 0.8343, 0.0143], ["N", 0.5084, 0.3333, 0.0126], ["N", 0.6648, 0.6644, 0.0111], ["N", 0.8328, 0.9946, 0.0126], ["N", 0.6684, 0.1612, 0.0134], ["N", 0.8367, 0.502, 0.0122], ["N", 0.999, 0.8283, 0.0139], ["N", 0.0056, 0.3321, 0.0132], ["Ga", 0.1675, 0.668, 0.0517], ["Ga", 0.3329, 0.999, 0.0514], ["Ga", 0.167, 0.1666, 0.0522], ["Ga", 0.3339, 0.5, 0.0517], ["Ga", 0.5006, 0.8342, 0.0524], ["Ga", 0.5009, 0.3334, 0.0519], ["Ga", 0.6667, 0.6663, 0.0511], ["Ga", 0.8329, 0.9985, 0.0522], ["Ga", 0.6657, 0.165, 0.0524], ["Ga", 0.8337, 0.5013, 0.0518], ["Ga", 0.0002, 0.832, 0.0521], ["Ga", 0.0016, 0.3335, 0.0524], ["N", 0.0, 0.5, 0.0647], ["N", 0.1667, 0.8333, 0.0647], ["N", 0.0, 0.0, 0.0647], ["N", 0.1667, 0.3333, 0.0647], ["N", 0.3333, 0.6667, 0.0647], ["N", 0.3333, 0.1667, 0.0647], ["N", 0.5, 0.5, 0.0647], ["N", 0.6667, 0.8333, 0.0647], ["N", 0.5, 0.0, 0.0647], ["N", 0.6667, 0.3333, 0.0647], ["N", 0.8333, 0.6667, 0.0647], ["N", 0.8333, 0.1667, 0.0647], ["Ga", 0.0, 0.5, 0.1039], ["Ga", 0.1667, 0.8333, 0.1039], ["Ga", 0.0, 0.0, 0.1039], ["Ga", 0.1667, 0.3333, 0.1039], ["Ga", 0.3333, 0.6667, 0.1039], ["Ga", 0.3333, 0.1667, 0.1039], ["Ga", 0.5, 0.5, 0.1039], ["Ga", 0.6667, 0.8333, 0.1039], ["Ga", 0.5, 0.0, 0.1039], ["Ga", 0.6667, 0.3333, 0.1039], ["Ga", 0.8333, 0.6667, 0.1039], ["Ga", 0.8333, 0.1667, 0.1039], ["N", 0.1667, 0.6667, 0.1167], ["N", 0.3333, 1.0, 0.1167], ["N", 0.1667, 0.1667, 0.1167], ["N", 0.3333, 0.5, 0.1167], ["N", 0.5, 0.8333, 0.1167], ["N", 0.5, 0.3333, 0.1167], ["N", 0.6667, 0.6667, 0.1167], ["N", 0.8333, 1.0, 0.1167], ["N", 0.6667, 0.1667, 0.1167], ["N", 0.8333, 0.5, 0.1167], ["N", 0.0, 0.8333, 0.1167], ["N", 1.0, 0.3333, 0.1167], ["Ga", 0.1667, 0.6667, 0.1558], ["Ga", 0.3333, 1.0, 0.1558], ["Ga", 0.1667, 0.1667, 0.1558], ["Ga", 0.3333, 0.5, 0.1558], ["Ga", 0.5, 0.8333, 0.1558], ["Ga", 0.5, 0.3333, 0.1558], ["Ga", 0.6667, 0.6667, 0.1558], ["Ga", 0.8333, 1.0, 0.1558], ["Ga", 0.6667, 0.1667, 0.1558], ["Ga", 0.8333, 0.5, 0.1558], ["Ga", 0.0, 0.8333, 0.1558], ["Ga", 1.0, 0.3333, 0.1558], ["N", 0.0, 0.5, 0.1686], ["N", 0.1667, 0.8333, 0.1686], ["N", 0.0, 0.0, 0.1686], ["N", 0.1667, 0.3333, 0.1686], ["N", 0.3333, 0.6667, 0.1686], ["N", 0.3333, 0.1667, 0.1686], ["N", 0.5, 0.5, 0.1686], ["N", 0.6667, 0.8333, 0.1686], ["N", 0.5, 0.0, 0.1686], ["N", 0.6667, 0.3333, 0.1686], ["N", 0.8333, 0.6667, 0.1686], ["N", 0.8333, 0.1667, 0.1686], ["Ga", 0.0, 0.5, 0.2077], ["Ga", 0.1667, 0.8333, 0.2077], ["Ga", 0.0, 0.0, 0.2077], ["Ga", 0.1667, 0.3333, 0.2077], ["Ga", 0.3333, 0.6667, 0.2077], ["Ga", 0.3333, 0.1667, 0.2077], ["Ga", 0.5, 0.5, 0.2077], ["Ga", 0.6667, 0.8333, 0.2077], ["Ga", 0.5, 0.0, 0.2077], ["Ga", 0.6667, 0.3333, 0.2077], ["Ga", 0.8333, 0.6667, 0.2077], ["Ga", 0.8333, 0.1667, 0.2077], ["N", 0.1667, 0.6667, 0.2205], ["N", 0.3333, 1.0, 0.2205], ["N", 0.1667, 0.1667, 0.2205], ["N", 0.3333, 0.5, 0.2205], ["N", 0.5, 0.8333, 0.2205], ["N", 0.5, 0.3333, 0.2205], ["N", 0.6667, 0.6667, 0.2205], ["N", 0.8333, 1.0, 0.2205], ["N", 0.6667, 0.1667, 0.2205], ["N", 0.8333, 0.5, 0.2205], ["N", 0.0, 0.8333, 0.2205], ["N", 1.0, 0.3333, 0.2205], ["H", 0.3333, 1.0, 0.2409], ["H", 0.1667, 0.1667, 0.2409], ["H", 0.3333, 0.5, 0.2409], ["H", 0.5, 0.8333, 0.2409], ["H", 0.6667, 0.6667, 0.2409], ["H", 0.6667, 0.1667, 0.2409], ["H", 0.8333, 0.5, 0.2409], ["H", 0.0, 0.8333, 0.2409], ["H", 1.0, 0.3333, 0.2409], ["N", 0.1589, 0.6961, 0.6384], ["Sr", 0.589, 0.2247, 0.6251], ["O", 0.1084, 0.469, 0.8988], ["N", 0.7, 0.9465, 0.8536], ["O", 0.8766, 0.1908, 0.9648], ["O", 0.9273, 0.5402, 0.8977], ["P", 0.1474, 0.6814, 0.6073], ["O", 0.9967, 0.8705, 0.9225], ["N", 0.8659, 0.3083, 0.9218], ["N", 0.4742, 0.8206, 0.919], ["P", 0.4572, 0.3303, 0.9009], ["N", 0.8793, 0.3159, 0.8692], ["Sr", 0.4136, 0.4576, 0.7478], ["O", 0.3031, 0.89, 0.7795], ["O", 0.3478, 0.5116, 0.841], ["P", 0.5143, 0.0262, 0.679], ["P", 0.9555, 0.8573, 0.6803], ["O", 0.5356, 0.0254, 0.5998], ["P", 0.3409, 0.3173, 0.9519], ["Sr", 0.633, 0.0157, 0.8083], ["Sr", 0.3673, 0.7647, 0.8698], ["O", 0.0412, 0.2148, 0.7386], ["O", 0.1489, 0.7188, 0.7287], ["O", 0.8411, 0.3973, 0.7361], ["O", 0.3975, 0.4274, 0.7982], ["O", 0.9219, 0.8349, 0.6493], ["O", 0.1587, 0.3127, 0.5977], ["N", 0.0401, 0.1675, 0.6409], ["O", 0.8867, 0.059, 0.7947], ["Sr", 0.6334, 0.6537, 0.6914], ["Sr", 0.6783, 0.0954, 0.8948], ["N", 0.8421, 0.6946, 0.9596], ["N", 0.6637, 0.4984, 0.5874], ["N", 0.9605, 0.9667, 0.8588], ["Sr", 0.9022, 0.8458, 0.8103], ["Sr", 0.5932, 0.1852, 0.7368], ["Sr", 0.1779, 0.6504, 0.9324], ["P", 0.2806, 0.3908, 0.8203], ["P", 0.9914, 0.8314, 0.9525], ["O", 0.5961, 0.9557, 0.6687], ["N", 0.4916, 0.979, 0.9616], ["O", 0.1775, 0.8299, 0.5955], ["P", 0.0349, 0.1738, 0.6099], ["O", 0.625, 0.838, 0.9627], ["Sr", 0.9938, 0.7733, 0.8805], ["O", 0.8172, 0.98, 0.9005], ["O", 0.7598, 0.5798, 0.82], ["Sr", 0.9031, 0.6525, 0.742], ["Sr", 0.8951, 0.4662, 0.8303], ["Sr", 0.4534, 0.4548, 0.6226], ["O", 0.8149, 0.3845, 0.6449], ["P", 0.2518, 0.8372, 0.8079], ["Sr", 0.577, 0.5451, 0.8524], ["Sr", 0.2419, 0.0669, 0.8541], ["Sr", 0.8364, 0.9639, 0.7451], ["N", 0.2093, 0.2331, 0.8276], ["P", 0.8716, 0.3186, 0.9533], ["N", 0.1694, 0.6621, 0.8104], ["P", 0.3127, 0.5478, 0.6829], ["O", 0.3629, 0.7004, 0.9642], ["N", 0.3927, 0.6073, 0.7096], ["Sr", 0.4464, 0.8254, 0.6269], ["Sr", 0.028, 0.1335, 0.9275], ["O", 0.3944, 0.218, 0.7525], ["P", 0.2092, 0.5624, 0.7942], ["Sr", 0.8829, 0.252, 0.7707], ["Sr", 0.4128, 0.8084, 0.7428], ["Sr", 0.7579, 0.4267, 0.6861], ["Sr", 0.8364, 0.5959, 0.6274], ["N", 0.3238, 0.2986, 0.9194], ["O", 0.2072, 0.328, 0.9617], ["O", 0.1453, 0.8774, 0.8185], ["Sr", 0.1011, 0.4812, 0.7291], ["O", 0.4019, 0.5975, 0.6572], ["O", 0.852, 0.9076, 0.6914], ["O", 0.8985, 0.7034, 0.6915], ["N", 0.342, 0.1873, 0.9639], ["Sr", 0.968, 0.1819, 0.8397], ["O", 0.74, 0.751, 0.8772], ["P", 0.9497, 0.4079, 0.8946], ["O", 0.8955, 0.1706, 0.5998], ["O", 0.9986, 0.4606, 0.9634], ["Sr", 0.7871, 0.9527, 0.6372], ["O", 0.5693, 0.4901, 0.9021], ["O", 0.5313, 0.249, 0.9105], ["O", 0.9947, 0.9697, 0.9651], ["O", 0.6107, 0.1793, 0.6867], ["O", 0.9977, 0.8954, 0.7621], ["O", 0.3799, 0.8962, 0.8269], ["O", 0.3673, 0.2042, 0.602], ["O", 0.2427, 0.8763, 0.886], ["Sr", 0.2125, 0.9664, 0.7382], ["Sr", 0.7333, 0.4695, 0.9309], ["Sr", 0.1867, 0.0007, 0.6307], ["Sr", 0.3346, 0.0178, 0.9309], ["N", 0.2919, 0.5935, 0.7682], ["O", 0.4176, 0.2952, 0.8715], ["O", 0.0264, 0.038, 0.5971], ["O", 0.4267, 0.9543, 0.7045], ["N", 0.1541, 0.4437, 0.6812], ["Sr", 0.1459, 0.1574, 0.7787], ["P", 0.4903, 0.8441, 0.9505], ["P", 0.8054, 0.9149, 0.8707], ["O", 0.4754, 0.4627, 0.9606], ["O", 0.6543, 0.5779, 0.7377], ["O", 0.7323, 0.277, 0.802], ["O", 0.6458, 0.0163, 0.7566], ["N", 0.1136, 0.9636, 0.6869], ["N", 0.0049, 0.5549, 0.5962], ["Sr", 0.191, 0.7805, 0.6832], ["O", 0.4118, 0.0126, 0.6563], ["N", 0.1293, 0.8243, 0.9605], ["Sr", 0.6087, 0.3979, 0.7885], ["O", 0.6401, 0.8012, 0.6018], ["Sr", 0.0305, 0.4129, 0.6357], ["Sr", 0.0738, 0.1768, 0.6905], ["Sr", 0.6646, 0.737, 0.9236], ["O", 0.2774, 0.6631, 0.5961], ["N", 0.1415, 0.4089, 0.8069], ["O", 0.6153, 0.4907, 0.657], ["O", 0.7392, 0.3176, 0.965]]}, "structure_after_r2scan": {"lattice_angstrom": [[9.567, 5.524, 0.0], [-9.567, 5.524, 0.0], [0.0, 0.0, 50.007]], "sites_fractional": [["Ga", 0.0002, 0.5086, 0.5601], ["Ga", 0.1673, 0.8361, 0.5583], ["Ga", 0.9984, 0.0013, 0.5592], ["Ga", 0.1704, 0.3357, 0.5595], ["Ga", 0.329, 0.6702, 0.5599], ["Ga", 0.3368, 0.1724, 0.5647], ["Ga", 0.5221, 0.5027, 0.5601], ["Ga", 0.6592, 0.8305, 0.5652], ["Ga", 0.5046, 0.0083, 0.5643], ["Ga", 0.6667, 0.3546, 0.561], ["Ga", 0.8143, 0.6488, 0.5611], ["Ga", 0.8392, 0.1721, 0.5618], ["N", 0.1675, 0.6705, 0.5457], ["N", 0.3363, 0.0064, 0.5495], ["N", 0.1688, 0.1674, 0.5482], ["N", 0.3427, 0.5044, 0.5509], ["N", 0.4989, 0.8381, 0.5497], ["N", 0.4927, 0.3275, 0.5462], ["N", 0.6682, 0.678, 0.5468], ["N", 0.8283, 1.0, 0.5496], ["N", 0.6733, 0.1797, 0.551], ["N", 0.836, 0.5018, 0.5455], ["N", 0.9917, 0.8286, 0.5499], ["N", 0.0043, 0.3394, 0.5486], ["Ga", 0.1665, 0.6668, 0.508], ["Ga", 0.3355, 0.0027, 0.5101], ["Ga", 0.1687, 0.1669, 0.5093], ["Ga", 0.3357, 0.5011, 0.5098], ["Ga", 0.5009, 0.8349, 0.5103], ["Ga", 0.4985, 0.3315, 0.5084], ["Ga", 0.6672, 0.6692, 0.5087], ["Ga", 0.831, 0.9989, 0.5099], ["Ga", 0.6675, 0.1691, 0.5106], ["Ga", 0.8335, 0.5, 0.5079], ["Ga", 0.9977, 0.8315, 0.5096], ["Ga", 0.9999, 0.3341, 0.5093], ["N", 0.0, 0.5, 0.4963], ["N", 0.1667, 0.8333, 0.4963], ["N", 0.0, 0.0, 0.4963], ["N", 0.1667, 0.3333, 0.4963], ["N", 0.3333, 0.6667, 0.4963], ["N", 0.3333, 0.1667, 0.4963], ["N", 0.5, 0.5, 0.4963], ["N", 0.6667, 0.8333, 0.4963], ["N", 0.5, 0.0, 0.4963], ["N", 0.6667, 0.3333, 0.4963], ["N", 0.8333, 0.6667, 0.4963], ["N", 0.8333, 0.1667, 0.4963], ["Ga", 0.0, 0.5, 0.4572], ["Ga", 0.1667, 0.8333, 0.4572], ["Ga", 0.0, 0.0, 0.4572], ["Ga", 0.1667, 0.3333, 0.4572], ["Ga", 0.3333, 0.6667, 0.4572], ["Ga", 0.3333, 0.1667, 0.4572], ["Ga", 0.5, 0.5, 0.4572], ["Ga", 0.6667, 0.8333, 0.4572], ["Ga", 0.5, 0.0, 0.4572], ["Ga", 0.6667, 0.3333, 0.4572], ["Ga", 0.8333, 0.6667, 0.4572], ["Ga", 0.8333, 0.1667, 0.4572], ["N", 0.1667, 0.6667, 0.4444], ["N", 0.3333, 1.0, 0.4444], ["N", 0.1667, 0.1667, 0.4444], ["N", 0.3333, 0.5, 0.4444], ["N", 0.5, 0.8333, 0.4444], ["N", 0.5, 0.3333, 0.4444], ["N", 0.6667, 0.6667, 0.4444], ["N", 0.8333, 1.0, 0.4444], ["N", 0.6667, 0.1667, 0.4444], ["N", 0.8333, 0.5, 0.4444], ["N", 0.0, 0.8333, 0.4444], ["N", 1.0, 0.3333, 0.4444], ["Ga", 0.1667, 0.6667, 0.4053], ["Ga", 0.3333, 1.0, 0.4053], ["Ga", 0.1667, 0.1667, 0.4053], ["Ga", 0.3333, 0.5, 0.4053], ["Ga", 0.5, 0.8333, 0.4053], ["Ga", 0.5, 0.3333, 0.4053], ["Ga", 0.6667, 0.6667, 0.4053], ["Ga", 0.8333, 1.0, 0.4053], ["Ga", 0.6667, 0.1667, 0.4053], ["Ga", 0.8333, 0.5, 0.4053], ["Ga", 0.0, 0.8333, 0.4053], ["Ga", 1.0, 0.3333, 0.4053], ["N", 0.0, 0.5, 0.3925], ["N", 0.1667, 0.8333, 0.3925], ["N", 0.0, 0.0, 0.3925], ["N", 0.1667, 0.3333, 0.3925], ["N", 0.3333, 0.6667, 0.3925], ["N", 0.3333, 0.1667, 0.3925], ["N", 0.5, 0.5, 0.3925], ["N", 0.6667, 0.8333, 0.3925], ["N", 0.5, 0.0, 0.3925], ["N", 0.6667, 0.3333, 0.3925], ["N", 0.8333, 0.6667, 0.3925], ["N", 0.8333, 0.1667, 0.3925], ["Ga", 0.0, 0.5, 0.3533], ["Ga", 0.1667, 0.8333, 0.3533], ["Ga", 0.0, 0.0, 0.3533], ["Ga", 0.1667, 0.3333, 0.3533], ["Ga", 0.3333, 0.6667, 0.3533], ["Ga", 0.3333, 0.1667, 0.3533], ["Ga", 0.5, 0.5, 0.3533], ["Ga", 0.6667, 0.8333, 0.3533], ["Ga", 0.5, 0.0, 0.3533], ["Ga", 0.6667, 0.3333, 0.3533], ["Ga", 0.8333, 0.6667, 0.3533], ["Ga", 0.8333, 0.1667, 0.3533], ["N", 0.1667, 0.6667, 0.3405], ["N", 0.3333, 1.0, 0.3405], ["N", 0.1667, 0.1667, 0.3405], ["N", 0.3333, 0.5, 0.3405], ["N", 0.5, 0.8333, 0.3405], ["N", 0.5, 0.3333, 0.3405], ["N", 0.6667, 0.6667, 0.3405], ["N", 0.8333, 1.0, 0.3405], ["N", 0.6667, 0.1667, 0.3405], ["N", 0.8333, 0.5, 0.3405], ["N", 0.0, 0.8333, 0.3405], ["N", 1.0, 0.3333, 0.3405], ["H", 0.3333, 1.0, 0.3201], ["H", 0.1667, 0.1667, 0.3201], ["H", 0.3333, 0.5, 0.3201], ["H", 0.5, 0.8333, 0.3201], ["H", 0.6667, 0.6667, 0.3201], ["H", 0.6667, 0.1667, 0.3201], ["H", 0.8333, 0.5, 0.3201], ["H", 0.0, 0.8333, 0.3201], ["H", 1.0, 0.3333, 0.3201], ["Ga", 0.0022, 0.4979, 0.0018], ["Ga", 0.1628, 0.8325, 0.9978], ["Ga", 0.0006, 0.9942, 0.0018], ["Ga", 0.17, 0.3293, 0.9996], ["Ga", 0.3382, 0.6688, 0.0015], ["Ga", 0.3335, 0.1624, 0.9995], ["Ga", 0.4983, 0.4935, 0.9987], ["Ga", 0.6605, 0.8309, 0.9996], ["Ga", 0.4968, 0.9955, 0.9985], ["Ga", 0.6736, 0.3282, 0.0013], ["Ga", 0.8327, 0.6673, 0.9976], ["Ga", 0.8352, 0.1625, 0.0016], ["N", 0.1677, 0.6661, 0.012], ["N", 0.331, 0.9961, 0.0125], ["N", 0.1655, 0.1637, 0.0133], ["N", 0.3343, 0.4974, 0.0122], ["N", 0.5008, 0.8335, 0.0144], ["N", 0.5067, 0.3322, 0.0123], ["N", 0.6628, 0.6631, 0.0111], ["N", 0.8314, 0.9948, 0.0123], ["N", 0.6674, 0.1607, 0.0131], ["N", 0.8355, 0.5008, 0.0123], ["N", 0.9972, 0.8276, 0.014], ["N", 0.004, 0.3308, 0.0131], ["Ga", 0.1672, 0.668, 0.0516], ["Ga", 0.3327, 0.9991, 0.0512], ["Ga", 0.1667, 0.1664, 0.052], ["Ga", 0.3337, 0.4997, 0.0517], ["Ga", 0.5005, 0.8342, 0.0524], ["Ga", 0.5007, 0.3333, 0.0516], ["Ga", 0.6663, 0.6661, 0.0509], ["Ga", 0.8327, 0.9987, 0.0519], ["Ga", 0.6657, 0.1649, 0.052], ["Ga", 0.8334, 0.5012, 0.0517], ["Ga", 0.9999, 0.832, 0.052], ["Ga", 0.0013, 0.3331, 0.0522], ["N", 0.0, 0.5, 0.0647], ["N", 0.1667, 0.8333, 0.0647], ["N", 0.0, 0.0, 0.0647], ["N", 0.1667, 0.3333, 0.0647], ["N", 0.3333, 0.6667, 0.0647], ["N", 0.3333, 0.1667, 0.0647], ["N", 0.5, 0.5, 0.0647], ["N", 0.6667, 0.8333, 0.0647], ["N", 0.5, 0.0, 0.0647], ["N", 0.6667, 0.3333, 0.0647], ["N", 0.8333, 0.6667, 0.0647], ["N", 0.8333, 0.1667, 0.0647], ["Ga", 0.0, 0.5, 0.1039], ["Ga", 0.1667, 0.8333, 0.1039], ["Ga", 0.0, 0.0, 0.1039], ["Ga", 0.1667, 0.3333, 0.1039], ["Ga", 0.3333, 0.6667, 0.1039], ["Ga", 0.3333, 0.1667, 0.1039], ["Ga", 0.5, 0.5, 0.1039], ["Ga", 0.6667, 0.8333, 0.1039], ["Ga", 0.5, 0.0, 0.1039], ["Ga", 0.6667, 0.3333, 0.1039], ["Ga", 0.8333, 0.6667, 0.1039], ["Ga", 0.8333, 0.1667, 0.1039], ["N", 0.1667, 0.6667, 0.1167], ["N", 0.3333, 1.0, 0.1167], ["N", 0.1667, 0.1667, 0.1167], ["N", 0.3333, 0.5, 0.1167], ["N", 0.5, 0.8333, 0.1167], ["N", 0.5, 0.3333, 0.1167], ["N", 0.6667, 0.6667, 0.1167], ["N", 0.8333, 1.0, 0.1167], ["N", 0.6667, 0.1667, 0.1167], ["N", 0.8333, 0.5, 0.1167], ["N", 0.0, 0.8333, 0.1167], ["N", 1.0, 0.3333, 0.1167], ["Ga", 0.1667, 0.6667, 0.1558], ["Ga", 0.3333, 1.0, 0.1558], ["Ga", 0.1667, 0.1667, 0.1558], ["Ga", 0.3333, 0.5, 0.1558], ["Ga", 0.5, 0.8333, 0.1558], ["Ga", 0.5, 0.3333, 0.1558], ["Ga", 0.6667, 0.6667, 0.1558], ["Ga", 0.8333, 1.0, 0.1558], ["Ga", 0.6667, 0.1667, 0.1558], ["Ga", 0.8333, 0.5, 0.1558], ["Ga", 0.0, 0.8333, 0.1558], ["Ga", 1.0, 0.3333, 0.1558], ["N", 0.0, 0.5, 0.1686], ["N", 0.1667, 0.8333, 0.1686], ["N", 0.0, 0.0, 0.1686], ["N", 0.1667, 0.3333, 0.1686], ["N", 0.3333, 0.6667, 0.1686], ["N", 0.3333, 0.1667, 0.1686], ["N", 0.5, 0.5, 0.1686], ["N", 0.6667, 0.8333, 0.1686], ["N", 0.5, 0.0, 0.1686], ["N", 0.6667, 0.3333, 0.1686], ["N", 0.8333, 0.6667, 0.1686], ["N", 0.8333, 0.1667, 0.1686], ["Ga", 0.0, 0.5, 0.2077], ["Ga", 0.1667, 0.8333, 0.2077], ["Ga", 0.0, 0.0, 0.2077], ["Ga", 0.1667, 0.3333, 0.2077], ["Ga", 0.3333, 0.6667, 0.2077], ["Ga", 0.3333, 0.1667, 0.2077], ["Ga", 0.5, 0.5, 0.2077], ["Ga", 0.6667, 0.8333, 0.2077], ["Ga", 0.5, 0.0, 0.2077], ["Ga", 0.6667, 0.3333, 0.2077], ["Ga", 0.8333, 0.6667, 0.2077], ["Ga", 0.8333, 0.1667, 0.2077], ["N", 0.1667, 0.6667, 0.2205], ["N", 0.3333, 1.0, 0.2205], ["N", 0.1667, 0.1667, 0.2205], ["N", 0.3333, 0.5, 0.2205], ["N", 0.5, 0.8333, 0.2205], ["N", 0.5, 0.3333, 0.2205], ["N", 0.6667, 0.6667, 0.2205], ["N", 0.8333, 1.0, 0.2205], ["N", 0.6667, 0.1667, 0.2205], ["N", 0.8333, 0.5, 0.2205], ["N", 0.0, 0.8333, 0.2205], ["N", 1.0, 0.3333, 0.2205], ["H", 0.3333, 1.0, 0.2409], ["H", 0.1667, 0.1667, 0.2409], ["H", 0.3333, 0.5, 0.2409], ["H", 0.5, 0.8333, 0.2409], ["H", 0.6667, 0.6667, 0.2409], ["H", 0.6667, 0.1667, 0.2409], ["H", 0.8333, 0.5, 0.2409], ["H", 0.0, 0.8333, 0.2409], ["H", 1.0, 0.3333, 0.2409], ["N", 0.1516, 0.6937, 0.6385], ["Sr", 0.5756, 0.2209, 0.6262], ["O", 0.0973, 0.5059, 0.8949], ["N", 0.7073, 0.9469, 0.8529], ["O", 0.873, 0.1928, 0.9637], ["O", 0.8809, 0.5204, 0.8919], ["P", 0.1409, 0.6797, 0.6074], ["O", 0.9888, 0.8634, 0.9225], ["N", 0.8684, 0.319, 0.9211], ["N", 0.4687, 0.8135, 0.9193], ["P", 0.4483, 0.3319, 0.9001], ["N", 0.8766, 0.3051, 0.8684], ["Sr", 0.4325, 0.4899, 0.7512], ["O", 0.2815, 0.8785, 0.7808], ["O", 0.3165, 0.4949, 0.8449], ["P", 0.4937, 0.0218, 0.6793], ["P", 0.94, 0.8545, 0.6796], ["O", 0.5311, 0.0249, 0.6002], ["P", 0.3339, 0.3146, 0.9515], ["Sr", 0.6158, 0.9942, 0.8099], ["Sr", 0.3222, 0.7261, 0.8711], ["O", 0.0083, 0.2083, 0.7376], ["O", 0.1228, 0.713, 0.7291], ["O", 0.81, 0.3921, 0.735], ["O", 0.4117, 0.4736, 0.8017], ["O", 0.9151, 0.8343, 0.6482], ["O", 0.1568, 0.3132, 0.5976], ["N", 0.0364, 0.1673, 0.6406], ["O", 0.8699, 0.0508, 0.7945], ["Sr", 0.614, 0.6649, 0.6887], ["Sr", 0.6752, 0.0887, 0.8932], ["N", 0.8383, 0.6894, 0.9598], ["N", 0.6597, 0.4968, 0.5873], ["N", 0.9688, 0.975, 0.8603], ["Sr", 0.8885, 0.8365, 0.8107], ["Sr", 0.569, 0.1824, 0.7371], ["Sr", 0.1761, 0.6532, 0.9342], ["P", 0.2787, 0.3949, 0.8205], ["P", 0.9861, 0.8273, 0.9525], ["O", 0.5788, 0.9537, 0.6696], ["N", 0.4873, 0.9748, 0.9616], ["O", 0.1739, 0.8289, 0.5956], ["P", 0.0329, 0.1744, 0.6097], ["O", 0.6231, 0.8353, 0.9627], ["Sr", 0.9879, 0.767, 0.8799], ["O", 0.8132, 0.9775, 0.9007], ["O", 0.7341, 0.5658, 0.8201], ["Sr", 0.8742, 0.6454, 0.7429], ["Sr", 0.8616, 0.4493, 0.8299], ["Sr", 0.4363, 0.4469, 0.6225], ["O", 0.8033, 0.3789, 0.645], ["P", 0.23, 0.8181, 0.8088], ["Sr", 0.5659, 0.5581, 0.8519], ["Sr", 0.2292, 0.0634, 0.8546], ["Sr", 0.797, 0.9268, 0.7444], ["N", 0.2331, 0.2352, 0.8226], ["P", 0.8696, 0.3223, 0.9525], ["N", 0.1423, 0.6423, 0.81], ["P", 0.2895, 0.5371, 0.6831], ["O", 0.3612, 0.6967, 0.9648], ["N", 0.373, 0.599, 0.7095], ["Sr", 0.4365, 0.8236, 0.6276], ["Sr", 0.0239, 0.1246, 0.9269], ["O", 0.3978, 0.2398, 0.756], ["P", 0.1873, 0.5469, 0.7935], ["Sr", 0.8399, 0.2259, 0.769], ["Sr", 0.3918, 0.7999, 0.7427], ["Sr", 0.7433, 0.4239, 0.6856], ["Sr", 0.826, 0.5927, 0.6276], ["N", 0.3137, 0.2982, 0.9189], ["O", 0.2018, 0.3266, 0.9617], ["O", 0.1271, 0.86, 0.8207], ["Sr", 0.0758, 0.4707, 0.7296], ["O", 0.3775, 0.5842, 0.657], ["O", 0.8354, 0.9073, 0.6885], ["O", 0.8779, 0.6995, 0.6904], ["N", 0.3332, 0.1827, 0.9631], ["Sr", 0.9652, 0.1799, 0.8387], ["O", 0.7462, 0.7536, 0.8767], ["P", 0.9358, 0.4119, 0.892], ["O", 0.8936, 0.1712, 0.5995], ["O", 0.9964, 0.4617, 0.9637], ["Sr", 0.7826, 0.9574, 0.6364], ["O", 0.5577, 0.4918, 0.9016], ["O", 0.5218, 0.2508, 0.9101], ["O", 0.9885, 0.9654, 0.965], ["O", 0.5864, 0.1765, 0.6865], ["O", 0.9809, 0.8904, 0.7628], ["O", 0.3585, 0.8673, 0.8274], ["O", 0.3612, 0.2023, 0.6016], ["O", 0.2329, 0.8697, 0.8872], ["Sr", 0.1894, 0.9524, 0.7403], ["Sr", 0.7221, 0.4651, 0.93], ["Sr", 0.1762, 0.997, 0.6312], ["Sr", 0.334, 0.0153, 0.9299], ["N", 0.2649, 0.5803, 0.7669], ["O", 0.4103, 0.2964, 0.8707], ["O", 0.0242, 0.0389, 0.5968], ["O", 0.4055, 0.9503, 0.7048], ["N", 0.1298, 0.4355, 0.6817], ["Sr", 0.1143, 0.1592, 0.7763], ["P", 0.487, 0.8397, 0.9506], ["P", 0.8103, 0.917, 0.8709], ["O", 0.4699, 0.4585, 0.9605], ["O", 0.6615, 0.6637, 0.7367], ["O", 0.6969, 0.247, 0.8042], ["O", 0.6219, 0.0068, 0.7564], ["N", 0.0964, 0.9584, 0.6877], ["N", 0.9982, 0.5544, 0.596], ["Sr", 0.1689, 0.7733, 0.6837], ["O", 0.393, 0.0062, 0.6562], ["N", 0.1262, 0.8241, 0.9606], ["Sr", 0.5202, 0.3198, 0.8002], ["O", 0.6353, 0.8016, 0.6017], ["Sr", 0.0208, 0.4094, 0.6356], ["Sr", 0.0514, 0.1702, 0.6912], ["Sr", 0.6631, 0.7374, 0.923], ["O", 0.2718, 0.6618, 0.5962], ["N", 0.1334, 0.3957, 0.8064], ["O", 0.5982, 0.4841, 0.657], ["O", 0.7367, 0.3195, 0.9645]]}, "definitions": "The barrier for holes is the channel's valence edge less the insulator's, and that for electrons is the insulator's conduction edge less the channel's. By our own rule, the glass's valence edge passes over one filled level for every 20 anions, which in oxides usually puts it 0.2 to 0.7 eV under the highest, and with nitrogen can put it further. Its conduction edge passes over up to as many empty levels that are spread over fewer than ten atoms.", "run_times": ["r²SCAN and HSE06 on the channel's crystal (4 atoms): 11 s on 16 vCPUs (Intel Xeon).", "melt, quench and vibrations of the glass with PET-MAD, 6 runs (106 atoms): 1,829 to 1,896 s each on 4 vCPUs (AMD EPYC).", "r²SCAN relaxation of the glass in the DFT code, 6 runs (106 atoms): 182 to 665 s each on 16 vCPUs (AMD EPYC, Intel Xeon).", "levels of the glass in the DFT code, once with HSE06 and twice with dielectric-dependent PBE0, 6 runs (106 atoms): 211 to 409 s each on 16 vCPUs (AMD EPYC, Intel Xeon).", "melt and quench of the insulator on the channel with PET-MAD, 10 runs (289 atoms): 695 to 4,413 s each on 16 vCPUs (AMD EPYC, Intel Xeon).", "r²SCAN relaxation of the stack in the DFT code, 10 runs (379 atoms): 596 to 2,783 s each on 16 vCPUs (AMD EPYC, Intel Xeon)."]}